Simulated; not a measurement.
{"step": "CH3NHC* → CH3NC* + H*", "face": "MnP-type RhSi(011)", "about": "Part of a network of reactions for the thermal atomic layer deposition of RhSi on itself. The slab was cut from the crystal at rev-vdW-DF2's lattice (a = 5.570, b = 3.107, c = 6.393 Å), and is 7.0 Å thick, with its lowest 50% of atoms held and Si outermost. In rev-vdW-DF2 it had the lowest surface energy of 38 endings of 9 low-index faces that aren't polar, each in its smallest cell, at chemical potentials midway between those of the film's equilibria with its two neighbouring solids. In rev-vdW-DF2's tests of this slab with Cl, CO and an adatom, a finer k-mesh than the energies' moved an energy of adsorption by up to 0.02 eV (1.2%), and more held layers by 0.05 eV (3.8%), where the percentages are of those energies' mean size. The film is taken to be this form of the crystal, though it may grow in another, or be amorphous.", "method": "Plane-wave PAW DFT in our DFT code. rev-vdW-DF2 made the structures and vibrations, from starts that learned potentials proposed, and r²SCAN+rVV10, optB88-vdW and RPBE are single points on those structures. optB88-vdW is close kin to rev-vdW-DF2, so their agreement shows little, and RPBE has no dispersion, so it binds large fragments too weakly. A star marks what is adsorbed. Each fragment is alone in its cell on a clean face, where a film that grows is crowded and rough. Energies are electronic, with no zero-point energy unless they say so. The slab is Rh48Si48, with its lowest 48 atoms held, in a cell of 1.58 nm² by 25 Å, with a dipole correction. Its k-mesh is 2×2 shifted for structures and 2×2 shifted for energies, which are extrapolated from a Gaussian smearing of 0.2 eV. Each energy had a search for lower electronic states. rev-vdW-DF2's also tested for a magnet, and the other methods have spin only where it found one. Wavenumbers are with the slab held still, so by the reduced mass the stretch of a bond to one of its atoms is too low, by up to about half where that atom is much the lighter. Reactants and products are each at their lowest found, and apart, from runs that aren't among those timed here. Atoms count as bonded within 1.22 times the sum of their covalent radii plus 0.1 Å, and hollows of different stacking aren't told apart.", "search": "The learned potential PET-MAD began 18 scans and 40 guesses with the bonds half made, and refined the lowest, which it also tried at 24 other places. Another learned potential climbed from 32 copies of the lowest tops. DFT tried 2 of the lowest paths, and a lower one may exist. Moves between sites and conformers are taken to be faster than the step. One calculator jumped between all these structures, which is the likely cause of any warning on its trajectory's energy.", "known_errors": ["Against 15 barriers of small molecules on Ru, Rh, Ir and NiAl, derived from measurements (three are those of functionals that match molecular beams, one of them RPBE), the mean absolute error was 0.41 eV (46% of the mean size) in rev-vdW-DF2, 0.50 (55%) in r²SCAN+rVV10, 0.35 (39%) in optB88-vdW and 0.16 (18%) in RPBE. On average rev-vdW-DF2 put the 7 from the gas 0.56 eV (77%) too low, the 5 splittings on the surface 0.29 eV (31%) too low and the 3 recombinations 0.28 eV (22%) too high. In rev-vdW-DF2, 29 differences between them of over 0.2 eV (0.87 on average) were 58% off, and 86% had the right sign. So rev-vdW-DF2 missed our pass mark (0.2 eV and 25%, with differences under 50% off and 85% right in sign). RPBE met it. Trends between faces are barely tested. No measured case had a halogen, a precursor or a large ligand, or was on Mo or a silicide.", "A random 162 steps were searched again on PET-MAD alone, about three times as hard and from another seed. In rev-vdW-DF2 its top was over 0.1 eV lower (about 14% of a typical barrier) in 24, and that much higher in 11. Only 10 of the lower ones were converged saddles that lead to the products, and those were at most 0.5 eV lower.", "As a test of the program alone, VASP made r²SCAN+rVV10 single points on the same structures for 1099 steps of smaller fragments without spin. Its barriers differed from our DFT code's by a mean 0.004 eV (0.6% of their mean size), and by at most 0.03."], "outcome": "The top is a saddle that was converged on DFT's forces, with a negative curvature along its mode. DFT relaxations from its two sides gave the structures before and after it. Those could stop at 0.05 eV/Å, so either may be a shelf and no true minimum.", "top_above_the_reactants_eV": {"rev-vdW-DF2": 1.02, "r²SCAN+rVV10": 1.11, "optB88-vdW": 1.05, "RPBE": 1.07, "range": "0.09 eV, 8% of their mean size (0.09 eV without RPBE)"}, "reaction_energy_eV": {"rev-vdW-DF2": -0.08, "r²SCAN+rVV10": -0.01, "optB88-vdW": -0.15, "RPBE": -0.04, "range": "0.14 eV, of values near zero (0.14 eV without RPBE)", "signs": "too near zero to tell"}, "rates": {"about": "By transition-state theory, at kT/h over the highest in free energy of the top and the two sides, with no tunnelling, diffusion or count of equivalent paths. Where two fragments meet, a constant is per site, and is to be multiplied by both coverages. The adsorbate's atoms vibrate harmonically on a rigid slab, with imaginary modes and those under 50 cm⁻¹ raised to that, which understates the entropy of what is loosely bound.", "°C": [200, 300, 400], "forward": {"rev-vdW-DF2_zero_point_change_to_the_top_eV": -0.22, "rev-vdW-DF2_prefactor_over_the_top_at_300_°C_per_s": "6.0e+12", "log10_rate_constant_per_s": {"rev-vdW-DF2": [4.2, 5.8, 6.9], "r²SCAN+rVV10": [3.3, 5.0, 6.2], "optB88-vdW": [3.9, 5.6, 6.7], "RPBE": [3.6, 5.3, 6.5], "range": [0.9, 0.8, 0.7], "range_without_RPBE": [0.9, 0.8, 0.7]}}, "backward": {"rev-vdW-DF2_zero_point_change_to_the_top_eV": -0.09, "rev-vdW-DF2_prefactor_over_the_top_at_300_°C_per_s": "1.4e+13", "log10_rate_constant_per_s": {"rev-vdW-DF2": [2.3, 4.2, 5.6], "r²SCAN+rVV10": [2.1, 4.1, 5.5], "optB88-vdW": [1.3, 3.4, 4.9], "RPBE": [2.1, 4.1, 5.5], "range": [1.0, 0.8, 0.7], "range_without_RPBE": [1.0, 0.8, 0.7]}}}, "in_rev-vdW-DF2": {"apart": {"CH3NHC*": "C to 1 Rh and 1 Si", "CH3NC*": "C to 2 Rh and 1 Si; N to 1 Si", "H*": "H to 1 Si"}, "along_the_path": {"before": {"eV_against_the_top_on_the_structures_mesh": -0.94, "parting_N2–H3_Å": 1.03, "bonded": "C to 1 Rh and 1 Si"}, "top": {"eV_against_the_top_on_the_structures_mesh": 0.0, "parting_N2–H3_Å": 1.56, "bonded": "C to 1 Rh and 1 Si; H to 1 Rh"}, "after": {"eV_against_the_top_on_the_structures_mesh": -0.35, "parting_N2–H3_Å": 2.71, "bonded": "C to 1 Rh and 1 Si; H to 1 Rh"}}, "at_the_top": {"bonds_to_the_slab_Å": {"C1–Si(s)": [1.85], "C1–Rh(s)": [2.08], "H3–Rh(s)": [1.71]}, "own_bonds_Å": {"C1–N2": 1.26, "N2–C4": 1.46, "C4–H5": 1.1, "C4–H6": 1.1, "C4–H7": 1.1}, "bader_charge_e": -0.62, "bader_charges_e": {"C1": -0.05, "N2": -1.14, "H3": 0.14, "C4": 0.34, "H5": 0.03, "H6": 0.03, "H7": 0.04}, "work_function_eV": {"clean": 4.84, "with_it": 4.5}, "d_band_centre_of_the_bonded_atoms_when_clean_eV": -2.06, "largest_move_of_a_slab_atom_Å": 0.23, "wavenumbers_cm-1": "773i 70 109 134 204 324 399 464 592 660 967 1028 1079 1093 1368 1419 1430 1641 2920 2989 3014", "structure_Å": "C1 0.00 0.00 1.18; N2 0.85 -0.58 1.91; H3 1.57 -1.55 0.93; C4 1.56 0.06 3.01; H5 2.64 -0.02 2.82; H6 1.29 1.12 3.10; H7 1.33 -0.46 3.95; Rh(s) -0.68 -0.96 -0.53; Si(s) -0.53 1.49 0.21; Rh(s) 1.94 -1.95 -0.69"}}, "run_times": ["a search for a fragment's poses with the learned potential PET-MAD (103 atoms): 578 s on 16 vCPUs (Intel Xeon).", "a search for a step's saddles with the learned potential PET-MAD (103 atoms): 392 s on 16 vCPUs (AMD EPYC).", "rev-vdW-DF2 search for a saddle and its ends in our DFT code, with the learned potential PET-MAD choosing the steps (103 atoms): 650 s on 16 vCPUs (AMD EPYC).", "rev-vdW-DF2 relaxation of a slab in our DFT code (96 atoms): 34 s on 16 vCPUs (AMD EPYC).", "rev-vdW-DF2 single point on a slab in our DFT code, with a search for lower electronic states, 3 runs (96 to 103 atoms): 30 to 857 s each on 16 vCPUs (AMD EPYC, Intel Xeon).", "r²SCAN+rVV10 single point on a slab in our DFT code, with a search for lower electronic states, 2 runs (96 to 103 atoms): 138 to 319 s each on 16 vCPUs (AMD EPYC, Intel Xeon).", "optB88-vdW single point on a slab in our DFT code, with a search for lower electronic states, 2 runs (96 to 103 atoms): 26 to 71 s each on 16 vCPUs (AMD EPYC).", "RPBE single point on a slab in our DFT code, with a search for lower electronic states, 2 runs (96 to 103 atoms): 19 to 122 s each on 16 vCPUs (AMD EPYC, Intel Xeon).", "searches for saddles and their ends with a learned potential, and not DFT (103 atoms): 19 s on one shared H100.", "rev-vdW-DF2 force constants of an adsorbate by finite differences in our DFT code, 2 runs (103 atoms): 531 to 1,117 s each on 16 vCPUs (AMD EPYC, Intel Xeon)."]}